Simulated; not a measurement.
{"formula": "FeZr2F11", "space_group": "Ibam", "property": "lattice thermal conductivity", "of": {"temperature_K": 300}, "method": {"name": "harmonic phonons by finite displacements in r²SCAN+U", "program": "Our DFT code for the forces and phonopy 4.13 for the interpolation, with our own scripts for the force constants and sums", "known_error": "In our tests of r²SCAN, 11 of 136 crystals with a measured structure had an imaginary mode, and in 7 crystals whose lowest mode was at 20i to 73i cm⁻¹, VASP's lay within 9 cm⁻¹ of it."}, "notes": ["Wavevectors q are in the reciprocal axes of the conventional cell.", "The remaining notes are on the crystal's structure and ground state.", "In our tests on five chlorides and bromides, the gap in r²SCAN with a U was up to 1.5 eV too narrow. We have tested no fluoride, whose gap may be several eV too narrow.", "r²SCAN+U can choose the wrong magnetic order, or give one to a crystal that really has none."], "values": {"conductivity_W_per_m_K": null}, "structure": {"cell": {"a": 7.813, "b": 9.629, "c": 10.128}, "sites": [["Fe", "4a", 0, 0, 0.25], ["Zr", "8j", 0.1264, 0.311, 0], ["F", "4d", 0.5, 0, 0], ["F", "8j", 0.1369, 0.7155, 0], ["F", "16k", 0.0801, 0.137, 0.131], ["F", "16k", 0.2354, 0.3995, 0.1527]], "relaxed_in": "r²SCAN+U (U = 2.5 eV on Fe)", "starting_structure": "a calculated one from the Alexandria database"}, "ground_state": {"method": "r²SCAN+U", "program": "our DFT code", "energy_above_hull_meV_per_atom": 102, "magnetic_order": "antiferromagnetic"}, "notes_on_the_results": {"notes": ["No conductivity was calculated, since the Boltzmann equation needs every phonon to be real.", "There are imaginary modes at 5 of the 5 wavevectors that were calculated. The lowest calculated mode is 131i cm⁻¹ at q = (1/2, 1/2, 0). It has 57% of its kinetic energy on Fe and 36% on F. Fe moves furthest. So the crystal would distort at 0 K, unless zero-point motion prevents it. Heat can make such a structure stable, which harmonic phonons can't show."]}, "run_times": {"this_property": ["Our DFT code, r²SCAN+U single point, 107 runs (spin-polarised): from 22 s (56 atoms, 16 k-points) to 5.2 min (112 atoms, 8 k-points) on 16 vCPUs, summing to 3.1 h.", "Our DFT code, PBEsol+U single point, 2 runs (56 atoms, spin-polarised): 9 s (3×3×3 k-mesh) and 24 s (54 k-points) on 16 vCPUs.", "Our DFT code, PBEsol+U relaxation (56 atoms, 3×3×3 k-mesh, spin-polarised, 7 steps): 28 s on 16 vCPUs (Intel Xeon).", "Our DFT code, PBEsol+U single point with band energies, 2 runs (56 atoms, 54 k-points, spin-polarised): 42 s (bands at 13 k-points) and 1.9 min (bands at 48 k-points) on 16 vCPUs (Intel Xeon).", "Our DFT code, PBEsol+U DFPT permittivity and Born charges with their ground state (56 atoms, 24 k-points, further k-points of its own for the field's response, spin-polarised): 2.8 min on 16 vCPUs (Intel Xeon).", "phonopy, phonon spectrum and thermal properties from given force constants (28 atoms): 11 s on 4 vCPUs (AMD EPYC).", "phonopy, phonon density of states from given force constants (28 atoms): 5 s on 4 vCPUs (AMD EPYC).", "Together these used 51 vCPU-hours."]}}